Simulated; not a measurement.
{"formula": "La4Si2O7S3", "space_group": "I4_1/amd", "property": "refractive index and optical absorption", "method": {"name": "r²SCAN by independent particles, moved to HSE06's gap, without excitons, local fields, phonons or spin–orbit coupling", "program": "dft", "known_error": "In our tests on 54 crystals with direct gaps over 1.2 eV, it missed the refractive index measured below the gap by 3% on average, while Abbe numbers were about a quarter too high, and absorption near the edge was often only half the measured."}, "notes": ["r²SCAN misplaces the f levels of La, so the transitions from or to them are unreliable.", "The onsets share the error of HSE06's gap. In our tests on 150 semiconductors to which it gave 1 to 4 eV, HSE06 missed the measured gap by 0.3 eV on average, and was up to about 1 eV too narrow in ionic ones.", "The remaining notes are on the crystal's structure and ground state.", "The gap in r²SCAN is typically 20 to 30% too narrow, by our tests."], "structure": {"origin_choice": 2, "cell": {"a": 12.159, "c": 14.443}, "sites": [["La", "16g", 0.1709, 0.4209, 0.875], ["La", "16h", 0, 0.0124, 0.3424], ["Si", "16h", 0, 0.1266, 0.0977], ["O", "8e", 0, 0.25, 0.1435], ["O", "16h", 0, 0.0264, 0.1742], ["O", "32i", 0.1164, 0.11, 0.044], ["S", "4a", 0, 0.75, 0.125], ["S", "4b", 0, 0.25, 0.375], ["S", "16f", 0.3506, 0, 0]], "relaxed_in": "r²SCAN", "starting_structure": "a measured one from the Crystallography Open Database"}, "values": {"refractive_index_at_long_wavelengths": 2.14, "electronic_permittivity": 4.58, "refractive_index_at_589_nm": 2.21, "refractive_index_at_589_nm_by_polarisation": {"across c": 2.21, "along c": 2.2}, "birefringence_at_long_wavelengths": 0.012, "birefringence_at_589_nm": 0.012, "abbe_number": 22, "onset_of_direct_absorption_at_1_per_μm_eV": 3.9, "onset_above_band_gap_eV": 0.16, "onset_of_direct_absorption_at_10_per_μm_eV": 4.46, "direct_absorption_at_589_nm_per_μm": 0, "efficiency_of_an_ideal_solar_cell_0.5_μm_thick_by_direct_absorption_percent": 0.1}, "ground_state": {"method": "r²SCAN", "program": "dft", "energy_above_hull_meV_per_atom": 0, "magnetic_order": "none"}, "notes_on_the_results": {"notes": ["Every transition is moved up by 0.75 eV, which makes the least direct gap 3.74 eV, as in HSE06. That is also its band gap.", "The transition across r²SCAN's least direct gap, at Γ, is forbidden or nearly so: its Kane energy 2|p|²/m is under 0.01 eV. The first transition at that point whose mean Kane energy is 1 eV or more lies 0.83 eV higher.", "Some polarisation reaches 1 per μm at 3.86 eV, and at 4.02 eV all of them do, a spread of 0.16 eV. By axis, it is first reached at 4.02 eV across c and 3.86 eV along c.", "Up to 11 eV, the mean ε₂, smoothed, has peaks of 4.4 at 5.5 eV and 6.0 at 7.9 eV."]}, "run_times": {"this_property": ["HSE06 single point with band energies (64 atoms, 2×2×2 k-mesh, bands at 2 k-points): 2.0 min on 32 vCPUs (AMD EPYC).", "r²SCAN single point with independent-particle optics, 2 runs (64 atoms, 16 k-points): 49 s (1 k-point for the optics, 298 empty bands) and 26 min (407 empty bands) on 16 vCPUs (AMD EPYC).", "Together these used 8.2 vCPU-hours."]}}